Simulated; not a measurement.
{"material": "amorphous Ge₄₅As₆Se₄₉", "nominal_atomic_percent": {"As": 6.0, "Ge": 45.0, "Se": 49.0}, "how_its_cells_were_made": "A learned potential (a NEP) cooled 6 melts of about 100 atoms (starting temperature 1200 K) at 0.7 K/ps, under 0.3 GPa, and another, PET-MAD, annealed them. VASP, in r²SCAN+rVV10 without spin, then relaxed each glass's atoms and volume at 0 K. The melts were cooled under a load, which was chosen to bring six trial glasses near their measured densities. So fast a quench leaves more disorder than a real glass has, and the composition may really crystallise or unmix.", "cells": 6, "density": {"method": "The volume that VASP's r²SCAN+rVV10 gave after the learned potential's quench.", "known_error": "It was about 4% under the measured density in 32 chalcogenide glasses and films.", "g_per_cm3": 4.66}, "thermal_conductivity": {"method": "Calculated by the harmonic theory of Allen and Feldman, in r²SCAN+rVV10 without spin, by our plane-wave PAW DFT code. That relaxed each cell's atoms again at its volume, to 0.003 eV/Å, and found its force constants by perturbation theory, at 300 eV and Γ. They were interpolated to 4×4×4 wavevectors, with the long-ranged forces of the Born charges. Those forces are left out in cell 3, where the filled and empty levels at that k-point, which may be a defect's, lie within 0.5 eV, and the levels there are smeared by 0.05 eV. A mode's diffusivity sums its couplings to the others by the heat flux, and we gave that sum's delta function a Gaussian's standard deviation of 0.42 to 0.43 meV, which is four spacings of the lower half of the modes. The modes have Bose–Einstein statistics, and the structure is frozen at every temperature. Anharmonicity, the long free paths of sound waves, any electrons' heat and a film's interfaces are left out.", "known_error": "It usually reads low, and it failed its check on changes. For about 35 chalcogenide glasses and films at room temperature, it gave a median of about 0.75 of the measured value, and 0.6 to 1.15 for eight in ten. Most bulk selenides read about 0.7, as did Ge₂Sb₂Te₅, the best-measured film, while one laboratory's films and two Te-rich glasses mostly read high. It followed the changes among bulk Ge–Ga–Se glasses, but among like tellurides it did worse than assuming none. Other temperatures are unchecked, and many such glasses soften or crystallise below 600 K.", "numerical_tests": "In tests on about ten chalcogenide cells, another k-point moved the value at 300 K by up to 4%, and the recommended 500 eV by about 1% at most. Leaving out the Born charges' forces lowered it by 2 to 6%. VASP's force constants, with our own sum, gave 7% more in one cell. Twice the atoms moved GeSe₂'s by −1 ± 3%.", "at_300_k_w_per_m_k": 0.191, "its_standard_error_over_the_cells": 0.005, "by_cell_at_300_k_w_per_m_k": {"1": 0.204, "2": 0.171, "3": 0.184, "4": 0.195, "5": 0.202, "6": 0.191}, "thermal_diffusivity_at_300_k_mm2_per_s": 0.131, "by_temperature_w_per_m_k": {"100 K": 0.169, "150 K": 0.181, "200 K": 0.187, "250 K": 0.189, "300 K": 0.191, "400 K": 0.193, "500 K": 0.193, "600 K": 0.194}}, "minimum_thermal_conductivity": {"method": "Cahill and Pohl's formula, for comparison, with the speeds of sound from Voigt's averages of VASP's r²SCAN+rVV10 elastic constants. For those a learned potential proposed how the ions follow a strain.", "known_error": "It reads high. For about 35 chalcogenides, the value at 300 K was a median 1.3 times the measured one, and 1.1 to 2.1 for eight in ten. Such cells' Young's moduli average about 14% under the measured ones, so the speeds are probably a little low.", "longitudinal_and_transverse_speeds_km_per_s": [2.75, 1.53], "at_300_k_w_per_m_k": 0.35, "at_high_temperature_w_per_m_k": 0.36}, "thermodynamics": {"method": "Our harmonic sums over the same r²SCAN+rVV10 modes of our DFT code, at constant volume.", "known_error": "They weren't checked against measurements. They leave out anharmonicity, expansion, the glass transition and the configurational entropy.", "heat_capacity_j_per_g_k": {"100 K": 0.226, "150 K": 0.271, "200 K": 0.293, "250 K": 0.305, "300 K": 0.312, "400 K": 0.319, "500 K": 0.322, "600 K": 0.324}, "vibrational_entropy_at_300_k_j_per_k_and_mole_of_atoms": 39.4, "zero_point_energy_mev_per_atom": 27.3}, "vibrations": {"method": "Our sums over the same harmonic r²SCAN+rVV10 modes and Allen–Feldman diffusivities of our DFT code, with the cells pooled. A participation ratio is 1 where all atoms share a mode's energy equally.", "known_error": "They weren't checked against measurements. In four cells of various glasses, VASP's wavenumbers agreed within about 5 cm⁻¹ (root mean square). So small a cell describes the lowest band poorly, and overstates a localised mode's participation ratio.", "columns": ["per cent of the modes", "their mean diffusivity in mm²/s", "per cent of the conductivity at 300 K", "their mean participation ratio at Γ", "per cent of the infrared intensity at Γ, by the Born charges of cells 1, 2, 4, 5 and 6"], "by_wavenumber_per_cm": {"0 to 20": [1.1, 0.777, 7.0, 0.33, 0.1], "20 to 40": [6.2, 0.361, 17.8, 0.43, 1.2], "40 to 60": [9.4, 0.258, 19.3, 0.47, 2.6], "60 to 80": [10.9, 0.203, 17.6, 0.49, 4.1], "80 to 100": [11.2, 0.164, 14.5, 0.48, 5.4], "100 to 120": [8.7, 0.126, 8.6, 0.45, 5.7], "120 to 140": [5.4, 0.072, 3.0, 0.31, 5.4], "140 to 160": [4.3, 0.05, 1.7, 0.22, 6.9], "160 to 180": [5.3, 0.049, 2.0, 0.21, 10.1], "180 to 200": [6.2, 0.042, 2.0, 0.2, 9.6], "200 to 220": [6.1, 0.032, 1.4, 0.18, 9.1], "220 to 240": [5.6, 0.033, 1.4, 0.16, 12.2], "240 to 260": [7.2, 0.033, 1.7, 0.17, 12.6], "260 to 280": [6.1, 0.031, 1.3, 0.15, 7.9], "280 to 300": [5.0, 0.02, 0.7, 0.11, 5.9], "300 to 320": [1.2, 0.005, 0.0, 0.05, 1.3]}}, "dielectric_response": {"method": "Perturbation theory in r²SCAN+rVV10 by our DFT code, on one shifted k-point, with the ions' part from the harmonic modes at Γ. One soft mode can dominate that part in a cell, so these are medians over cells 1, 2, 4, 5 and 6.", "known_error": "These weren't checked against measurements, and defect levels in a quenched cell's gap can inflate them. In 99 chalcogenide cells the electronic constant was a median 6% above that of a method in VASP, and the static one 9%. In cells 1, 2, 4, 5 and 6, the program warned that the k-points may be too few for this response.", "electronic_dielectric_constant": 11.1, "static_dielectric_constant": 18.7, "mean_born_charges_e": {"As": -0.28, "Ge": 2.02, "Se": -1.8}}, "run_times": ["r²SCAN+rVV10 relaxation, perturbation theory with a field and Allen–Feldman sums in our DFT code, 5 runs (100 atoms): 911 to 1,108 s each on 16 vCPUs (AMD EPYC).", "r²SCAN+rVV10 relaxation, perturbation theory and Allen–Feldman sums in our DFT code (100 atoms): 881 s on 16 vCPUs (AMD EPYC)."]}